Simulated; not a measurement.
{"title": "Infrared bands of the groups that end amorphous SiO₂ with 2.1 OSiMe₃ and 2.1 OH per nm²", "sort": "a face's ending", "surface": "amorphous SiO₂ with 2.1 OSiMe₃ and 2.1 OH per nm²", "series": [{"series": "faces that are ended with SiMe₃", "what_changes": "the surface", "here": "amorphous SiO₂ with 2.1 OSiMe₃ and 2.1 OH per nm²"}], "method": {"structures": "The slab was cut from a glass that the learned potential PET-MAD-S 1.6 quenched from the melt, and that r²SCAN+rVV10 relaxed to zero stress. Its lower part is held, and the cut bonds there are capped with H or OH. That potential chose which silanols to condense, and annealed the top, and r²SCAN+rVV10 then chose among several forms. SiMe₃ took the place of H in half of the silanols. This is one patch of 1.5 nm² of one glass, whose sites differ from each other and from other patches'. It has strained small rings, and hollows about 5 Å deep. r²SCAN+rVV10 in our DFT code relaxed the slab. The periodic cell is 12.05 by 12.04 Å at 91°, with about 10 Å of vacuum along z. For this record each method relaxed all but the 34 held atoms again, in that same cell, by our quasi-Newton optimiser on VASP's forces, to 0.015 eV/Å unless a doubt says otherwise.", "dft": "Plane-wave PAW DFT in VASP 6.6.1, with a cutoff of 520 eV, the Γ point alone, Gaussian smearing of 0.01 eV, a dipole correction, and no spin unless a note says so. A value is r²SCAN+rVV10's unless it names another method.", "vibrations": "Each method's force constants are from central differences of its forces, at ±0.03 Å, or ±0.015 Å for an H on C, N, O, F or another H. Only the atoms whose positions are listed move: the top's ending groups, and usually the atoms that hold them. The others are held in place, and atoms that a translation of the slab relates share their constants.", "bands": "A band gathers nearby modes with one assignment, and gives their summed intensity and their mean wavenumber, weighted by the intensities of r²SCAN+rVV10's modes. Another method's modes, and those with every moving H replaced by D, are matched by overlap, and left out where that is poor. Modes under 300 cm⁻¹ aren't given, nor the slab's own, nor most that are dark because like groups move out of phase. A band's coupling is the kinetic energy that the held neighbours would have as free masses, as a share of its own. It's stated from 4%, where the band is less sure, and the band is left out from 8%, or from 30% for a ligand's own motion. Some that are given still lie among the slab's own phonons, and would mix with them.", "assignments": "Our code makes the assignments, by each bond's share of the potential energy and the bends' kinetic energies. Shares are rough for bends, and for bonds in a ring or a bridge, so a name with a share under half is unsure too. “On” lists a group's bonded neighbours, and a dash says nothing of a bond's order. Symmetric and antisymmetric compare a bridge's bonds to like atoms, and otherwise the like bonds of the atom that is named first. A skeletal bend changes the directions of the named atom's bonds to heavy atoms. Its share is scaled down above 1100 cm⁻¹, where such motion is mostly recoil. A group is called hydrogen-bonded if its H points towards a C, N, O or F within 2.2 Å, and weakly so within 2.6 Å. Those limits are 2.3 and 2.9 Å for a heavier chalcogen or halogen, and 1.8 and 2.05 Å for a hydride. A force constant is the Cartesian one between the bond's two atoms, along the bond, and not a valence one.", "intensities": "An intensity is the usual double-harmonic one, per mole of cells, for only the named directions of the field. The normal one is from the slope of the whole cell's dipole, so it includes the slab's screening, and is that for a field in the vacuum. The in-plane one sums both directions, from PBEsol's Born charges by perturbation theory, with no dipole correction. These are rough on so few k-points, and what their sum misses zero by is taken off the slab's own heavy atoms. ", "anharmonicity": "“With anharmonicity” is an estimate for stretches of H, which takes each bond as a Morse oscillator whose exponent is from DFT's forces at ±0.06 Å, with one exponent for all of a carbon's H. It's rough for hydrogen-bonded groups."}, "known_errors": ["Against 27 measured bands of groups on oxides and nitrides, mostly as powders or films, r²SCAN+rVV10's wavenumbers (with anharmonicity for stretches of H, and otherwise harmonic) are a median 1.5% off, or 27 cm⁻¹, with 11 too high. 25 are within 6%, and the worst is 9% off. Of 24 differences of 20 cm⁻¹ or more between like bands, 19 have the right sign, and their median error is 60%. 2 more measured bands couldn't be matched with a calculated one. 1 hadn't finished, and couldn't turn the verdict. That missed our marks, which were a median of 2.5%, nine in ten within 6%, four signs in five, and differences to 50%.", "Intensities weren't checked on surfaces. In 21 measured bands of 8 small gases, r²SCAN+rVV10's are a median 18% off, and lie between 0.7 and 1.6 times the measured ones, which are themselves unsure by 10 to 20%.", "On 10 structures, letting one more shell of atoms move moved the bands above 1200 cm⁻¹ by a median of under 0.1% (at most 0.9%), and moved or split the lower ones by a median 0.7% (at most 7.4%). The former's intensities of over 10 km/mol changed by a median of under 1% (at most 87%).", "On 10 structures, a cutoff of 800 eV with finer grids (or on a metal a finer k-mesh and semicore shells) moved the bands above 1200 cm⁻¹ by a median 0.4% (at most 0.9%), and moved or split the lower ones by a median 0.2% (at most 2.1%). The former's intensities of over 10 km/mol changed by a median 3% (at most 25%).", "Wavenumbers are unscaled, and are for this one structure at rest, with its periodic images moving in phase. Overtones, Fermi resonances, line widths, temperature, other conformers and sites, and coupling to groups that are held are all left out."], "on_this_surface": {"moving_atoms": "Si₈C₉H₃₀O₆", "modes_given": "90 of 159", "bands": [{"assignment": "O–H stretch of weakly hydrogen-bonded OH on Si", "at": "O90 O92", "modes": 2, "harmonic_per_cm": {"r²SCAN+rVV10": 3729, "rev-vdW-DF2": 3584, "PBEsol": 3556}, "range_per_cm": [3719, 3734], "by_field_per_cm": {"normal": 3720, "in_plane": 3729}, "with_anharmonicity_per_cm": 3532, "harmonic_with_D_per_cm": 2716, "normal_intensity_km_per_mol": {"r²SCAN+rVV10": 16, "rev-vdW-DF2": 19, "PBEsol": 36}, "in_plane_intensity_km_per_mol": {"PBEsol": 940}, "bond_Å": {"r²SCAN+rVV10": 0.966, "rev-vdW-DF2": 0.978, "PBEsol": 0.981}, "force_constant_eV_per_Å2": 47.7, "hydrogen_bond": "2.25 Å from H to O"}, {"assignment": "O–H stretch of hydrogen-bonded OH on Si", "at": "O94", "modes": 1, "harmonic_per_cm": {"r²SCAN+rVV10": 3522, "rev-vdW-DF2": 3373, "PBEsol": 3334}, "with_anharmonicity_per_cm": 3274, "harmonic_with_D_per_cm": 2570, "normal_intensity_km_per_mol": {"r²SCAN+rVV10": 30, "rev-vdW-DF2": 29, "PBEsol": 31}, "in_plane_intensity_km_per_mol": {"PBEsol": 2100}, "bond_Å": {"r²SCAN+rVV10": 0.971, "rev-vdW-DF2": 0.984, "PBEsol": 0.988}, "force_constant_eV_per_Å2": 42.9, "hydrogen_bond": "1.70 Å from H to O"}, {"assignment": "antisymmetric C–H stretch of CH₃ on Si", "at": "C98 C102 C106 C112 C116 C120 C126 C130 C134", "modes": 18, "harmonic_per_cm": {"r²SCAN+rVV10": 3098, "rev-vdW-DF2": 3012, "PBEsol": 3040}, "range_per_cm": [3084, 3115], "with_anharmonicity_per_cm": 2972, "harmonic_with_D_per_cm": 2291, "normal_intensity_km_per_mol": {"r²SCAN+rVV10": 29, "rev-vdW-DF2": 25, "PBEsol": 14}, "in_plane_intensity_km_per_mol": {"PBEsol": 80}, "bond_Å": {"r²SCAN+rVV10": 1.094, "rev-vdW-DF2": 1.103, "PBEsol": 1.103}, "force_constant_eV_per_Å2": 30.1}, {"assignment": "symmetric C–H stretch of CH₃ on Si", "at": "C98 C102 C106 C112 C116 C120 C126 C130 C134", "modes": 9, "harmonic_per_cm": {"r²SCAN+rVV10": 3014, "rev-vdW-DF2": 2934, "PBEsol": 2950}, "range_per_cm": [3009, 3016], "with_anharmonicity_per_cm": 2887, "harmonic_with_D_per_cm": 2165, "normal_intensity_km_per_mol": {"r²SCAN+rVV10": 13, "rev-vdW-DF2": 14, "PBEsol": 10}, "in_plane_intensity_km_per_mol": {"PBEsol": 9.1}, "bond_Å": {"r²SCAN+rVV10": 1.094, "rev-vdW-DF2": 1.103, "PBEsol": 1.104}, "force_constant_eV_per_Å2": 30.0}, {"assignment": "antisymmetric deformation of CH₃ on Si", "at": "C98 C102 C106 C112 C116 C120 C126 C130 C134", "modes": 18, "harmonic_per_cm": {"r²SCAN+rVV10": 1448, "rev-vdW-DF2": 1408, "PBEsol": 1384}, "range_per_cm": [1424, 1462], "harmonic_with_D_per_cm": 1045, "normal_intensity_km_per_mol": {"r²SCAN+rVV10": 12, "rev-vdW-DF2": 11, "PBEsol": 14}, "in_plane_intensity_km_per_mol": {"PBEsol": 69}}, {"assignment": "umbrella of CH₃ on Si", "at": "C98 C102 C106 C112 C116 C120 C126 C130 C134", "modes": 9, "harmonic_per_cm": {"r²SCAN+rVV10": 1269, "rev-vdW-DF2": 1240, "PBEsol": 1212}, "range_per_cm": [1261, 1280], "by_field_per_cm": {"normal": 1274, "in_plane": 1268}, "harmonic_with_D_per_cm": 1009, "normal_intensity_km_per_mol": {"r²SCAN+rVV10": 60, "rev-vdW-DF2": 49, "PBEsol": 62}, "in_plane_intensity_km_per_mol": {"PBEsol": 340}}, {"assignment": "antisymmetric Si–O stretch of O on two Si", "at": "O96", "modes": 1, "harmonic_per_cm": {"r²SCAN+rVV10": 1123, "rev-vdW-DF2": 1084, "PBEsol": 1092}, "harmonic_with_D_per_cm": 1123, "normal_intensity_km_per_mol": {"r²SCAN+rVV10": 320, "rev-vdW-DF2": 300, "PBEsol": 330}, "in_plane_intensity_km_per_mol": {"PBEsol": 320}, "bond_Å": {"r²SCAN+rVV10": 1.615, "rev-vdW-DF2": 1.628, "PBEsol": 1.626}, "force_constant_eV_per_Å2": 27.2}, {"assignment": "antisymmetric Si–O stretch of O on two Si", "at": "O110", "modes": 1, "harmonic_per_cm": {"r²SCAN+rVV10": 1081, "rev-vdW-DF2": 1040, "PBEsol": 1052}, "harmonic_with_D_per_cm": 1082, "normal_intensity_km_per_mol": {"r²SCAN+rVV10": 200, "rev-vdW-DF2": 200, "PBEsol": 190}, "in_plane_intensity_km_per_mol": {"PBEsol": 55}, "bond_Å": {"r²SCAN+rVV10": 1.621, "rev-vdW-DF2": 1.635, "PBEsol": 1.631}, "force_constant_eV_per_Å2": 26.5}, {"assignment": "antisymmetric Si–O stretch of OH on Si", "at": "O94", "share_percent": 76, "modes": 1, "harmonic_per_cm": {"r²SCAN+rVV10": 1054, "rev-vdW-DF2": 1030, "PBEsol": 1043}, "harmonic_with_D_per_cm": 1019, "normal_intensity_km_per_mol": {"r²SCAN+rVV10": 4.8, "rev-vdW-DF2": 4.7, "PBEsol": 8.6}, "in_plane_intensity_km_per_mol": {"PBEsol": 14}, "bond_Å": {"r²SCAN+rVV10": 1.601, "rev-vdW-DF2": 1.613, "PBEsol": 1.607}, "force_constant_eV_per_Å2": 30.4}, {"assignment": "antisymmetric Si–O stretch of O on two Si", "at": "O124", "modes": 1, "harmonic_per_cm": {"r²SCAN+rVV10": 1023, "rev-vdW-DF2": 982, "PBEsol": 1002}, "harmonic_with_D_per_cm": 1021, "normal_intensity_km_per_mol": {"r²SCAN+rVV10": 43, "rev-vdW-DF2": 42, "PBEsol": 49}, "in_plane_intensity_km_per_mol": {"PBEsol": 280}, "bond_Å": {"r²SCAN+rVV10": 1.634, "rev-vdW-DF2": 1.649, "PBEsol": 1.644}, "force_constant_eV_per_Å2": 24.2}, {"assignment": "bend of OH on Si", "at": "O90", "share_percent": 49, "mixed_with": "Si–O stretch of OH on Si (29%); motion of the slab's own bonds (19%)", "modes": 1, "harmonic_per_cm": {"r²SCAN+rVV10": 980, "rev-vdW-DF2": 967, "PBEsol": 990}, "normal_intensity_km_per_mol": {"r²SCAN+rVV10": 2.6, "rev-vdW-DF2": 0.0, "PBEsol": 0.3}, "in_plane_intensity_km_per_mol": {"PBEsol": 290}}, {"assignment": "symmetric Si–O stretch of OH on Si", "at": "O92", "share_percent": 45, "mixed_with": "bend of OH on Si (21%)", "modes": 1, "harmonic_per_cm": {"r²SCAN+rVV10": 949, "rev-vdW-DF2": 932, "PBEsol": 934}, "normal_intensity_km_per_mol": {"r²SCAN+rVV10": 0.9, "rev-vdW-DF2": 2.3, "PBEsol": 0.1}, "in_plane_intensity_km_per_mol": {"PBEsol": 44}, "bond_Å": {"r²SCAN+rVV10": 1.615, "rev-vdW-DF2": 1.628, "PBEsol": 1.622}, "force_constant_eV_per_Å2": 28.4}, {"assignment": "Si–O stretch of OH on Si", "at": "O90 O92", "share_percent": 59, "mixed_with": "bend of OH on Si (20%); motion of the slab's own bonds (16%)", "modes": 1, "harmonic_per_cm": {"r²SCAN+rVV10": 917, "rev-vdW-DF2": 896, "PBEsol": 901}, "normal_intensity_km_per_mol": {"r²SCAN+rVV10": 2.2, "rev-vdW-DF2": 1.8, "PBEsol": 0.0}, "in_plane_intensity_km_per_mol": {"PBEsol": 750}, "bond_Å": {"r²SCAN+rVV10": 1.623, "rev-vdW-DF2": 1.636, "PBEsol": 1.633}, "force_constant_eV_per_Å2": 27.1}, {"assignment": "rock of CH₃ on Si", "at": "C98 C102 C106 C112 C116 C120 C126 C130 C134", "share_percent": 62, "mixed_with": "bend of OH on Si (10%); antisymmetric Si–C stretch of CH₃ on Si (8%)", "modes": 11, "harmonic_per_cm": {"r²SCAN+rVV10": 867, "rev-vdW-DF2": 848, "PBEsol": 841}, "range_per_cm": [843, 888], "by_field_per_cm": {"normal": 883, "in_plane": 864}, "harmonic_with_D_per_cm": 747, "normal_intensity_km_per_mol": {"r²SCAN+rVV10": 210, "rev-vdW-DF2": 190, "PBEsol": 190}, "in_plane_intensity_km_per_mol": {"PBEsol": 1200}}, {"assignment": "rock of CH₃ on Si", "at": "C98 C102 C106 C112 C116 C120 C126 C130 C134", "share_percent": 56, "mixed_with": "antisymmetric Si–C stretch of CH₃ on Si (26%)", "modes": 6, "harmonic_per_cm": {"r²SCAN+rVV10": 767, "rev-vdW-DF2": 750, "PBEsol": 744}, "range_per_cm": [763, 775], "harmonic_with_D_per_cm": 624, "normal_intensity_km_per_mol": {"r²SCAN+rVV10": 46, "rev-vdW-DF2": 36, "PBEsol": 49}, "in_plane_intensity_km_per_mol": {"PBEsol": 220}}, {"assignment": "antisymmetric Si–C stretch of CH₃ on Si", "at": "C98 C102 C106 C116 C120 C126 C130 C134", "share_percent": 45, "mixed_with": "rock of CH₃ on Si (38%)", "coupling_percent": 14, "modes": 5, "harmonic_per_cm": {"r²SCAN+rVV10": 691, "rev-vdW-DF2": 674, "PBEsol": 668}, "range_per_cm": [689, 699], "harmonic_with_D_per_cm": 555, "normal_intensity_km_per_mol": {"r²SCAN+rVV10": 3.8, "rev-vdW-DF2": 8.1, "PBEsol": 2.9}, "in_plane_intensity_km_per_mol": {"PBEsol": 70}, "bond_Å": {"r²SCAN+rVV10": 1.86, "rev-vdW-DF2": 1.871, "PBEsol": 1.864}, "force_constant_eV_per_Å2": 15.2}, {"assignment": "rock of CH₃ on Si", "at": "C98 C102 C106 C112 C116 C120 C126 C130 C134", "modes": 4, "harmonic_per_cm": {"r²SCAN+rVV10": 682, "rev-vdW-DF2": 668, "PBEsol": 653}, "range_per_cm": [664, 698], "harmonic_with_D_per_cm": 521, "normal_intensity_km_per_mol": {"r²SCAN+rVV10": 0.6, "rev-vdW-DF2": 0.1, "PBEsol": 1.6}, "in_plane_intensity_km_per_mol": {"PBEsol": 8.7}}], "strongest_left_out_for_their_coupling": ["symmetric Si–C stretch of CH₃ on Si", "symmetric Si–O stretch of O on two Si", "skeletal bend at Si on three C and O", "torsion of OH on Si", "skeletal bend at Si on four O"], "agreement": "rev-vdW-DF2's wavenumbers lie a mean 2.7% below r²SCAN+rVV10's, and it agrees on the order of 36 of 36 pairs of bands 20 to 200 cm⁻¹ apart. PBEsol's wavenumbers lie a mean 2.8% below r²SCAN+rVV10's, and it agrees on the order of 36 of 36 pairs of bands 20 to 200 cm⁻¹ apart.", "positions_Å": "Si69 5.95 11.22 13.09; Si71 10.10 12.74 13.25; Si72 8.13 18.28 13.46; Si74 7.15 13.89 13.59; Si79 11.07 18.60 13.61; O90 7.14 10.24 13.59; H91 7.96 10.25 13.07; O92 6.95 19.12 14.19; H93 6.81 20.05 13.96; O94 8.41 16.89 14.19; H95 7.76 16.23 14.48; O96 11.35 17.37 14.58; Si97 11.67 16.95 16.15; C98 10.06 16.56 17.00; H99 9.40 17.44 16.98; H100 9.54 15.75 16.48; H101 10.22 16.27 18.04; C102 12.81 15.48 16.07; H103 12.35 14.68 15.48; H104 13.75 15.75 15.59; H105 13.04 15.09 17.06; C106 12.52 18.38 17.00; H107 11.89 19.27 17.01; H108 12.76 18.13 18.04; H109 13.46 18.65 16.50; O110 11.00 12.79 14.57; Si111 11.09 11.88 15.98; C112 12.88 11.55 16.30; H113 13.02 11.00 17.23; H114 13.33 10.95 15.50; H115 13.45 12.48 16.37; C116 10.33 12.88 17.34; H117 10.31 12.31 18.28; H118 10.88 13.81 17.53; H119 9.29 13.16 17.10; C120 10.12 10.31 15.74; H121 10.53 9.67 14.96; H122 10.13 9.73 16.67; H123 9.07 10.51 15.50; O124 6.90 14.83 14.88; Si125 5.46 15.41 15.57; C126 6.02 16.65 16.83; H127 6.50 17.51 16.35; H128 5.16 17.03 17.40; H129 6.72 16.21 17.54; C130 4.47 16.21 14.21; H131 5.07 16.94 13.67; H132 4.10 15.47 13.49; H133 3.61 16.74 14.62; C134 4.56 13.98 16.34; H135 3.66 14.34 16.86; H136 4.24 13.25 15.59; H137 5.18 13.46 17.07"}, "run_times": ["r²SCAN+rVV10 relaxation in VASP, after a rough warm-up in PBEsol (137 atoms): 2,820 s on 32 vCPUs (AMD EPYC).", "r²SCAN+rVV10 force constants and dipole derivatives by finite differences in VASP, after a rough warm-up in PBEsol, 15 runs (137 atoms): 1,894 to 9,252 s each on 32 vCPUs (AMD EPYC).", "rev-vdW-DF2 relaxation in VASP, after a rough warm-up in PBEsol (137 atoms): 2,163 s on 16 vCPUs (AMD EPYC).", "rev-vdW-DF2 force constants and dipole derivatives by finite differences in VASP, after a rough warm-up in PBEsol, 8 runs (137 atoms): 2,873 to 6,267 s each on 16 vCPUs (AMD EPYC).", "PBEsol relaxation in VASP, after a rough warm-up in PBEsol (137 atoms): 1,533 s on 16 vCPUs (AMD EPYC).", "PBEsol force constants and dipole derivatives by finite differences in VASP, after a rough warm-up in PBEsol, 8 runs (137 atoms): 1,526 to 7,250 s each on 16 vCPUs (AMD EPYC).", "PBEsol Born charges by perturbation theory in VASP, after a rough warm-up in PBEsol (137 atoms): 4,149 s on 16 vCPUs (AMD EPYC)."]}